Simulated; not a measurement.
{"formula": "Cs2SrCaSb2", "space_group": "P-4m2", "property": "relaxed structure and formation energy", "method": {"name": "r²SCAN+rVV10", "program": "dft"}, "notes": ["A learned potential took the relaxation's first steps, and DFT finished it. No distortion of lower symmetry was looked for, except any that an order of spins or orbitals brings, so the crystal may be unstable against one.", "The values with spin–orbit coupling rest on a further run, with no atom moved. All the others leave it out.", "The hull is built from a list of measured and predicted phases of these elements, in the same method. Most of those were relaxed by a learned potential and then loosely by DFT, which in a few left the potential's cell as it was.", "The formation energy is relative to bcc Cs, fcc Sr (ferromagnetic in r²SCAN+rVV10, unlike the real metal; the moments lower that metal by about 8 meV per Sr atom), fcc Ca and rhombohedral Sb.", "Our list of phases has no other structure of this formula, so none was compared.", "The gap in r²SCAN+rVV10 is typically 20 to 30% too narrow, by our tests."], "values": {"formation_energy_eV_per_atom": -1.007, "energy_above_hull_meV_per_atom": 10, "cohesive_energy_eV_per_atom": 2.89, "band_gap_eV": 1.95, "gap_is_direct": false, "least_direct_gap_eV": 2.01, "density_g_per_cm3": 3.93, "volume_Å3_per_atom": 44.89, "magnetic_order": "none", "formation_energy_with_spin_orbit_eV_per_atom": -1.008, "band_gap_with_spin_orbit_eV": 1.87, "least_direct_gap_with_spin_orbit_eV": 1.88, "dimensions_of_bonding": 3, "is_polar": false, "nearest_neighbours_Å": {"Ca–Sb": 3.24, "Sr–Sb": 3.24, "Cs–Sb": 3.86}, "neighbours": {"Cs": "5 Sb (1 at 3.86 and 4 at 4.21 Å), 2 Sr at 4.25 Å, 2 Ca at 4.25 Å and 4 Cs at 4.55 Å [1 more Sb at 4.91 Å]", "Sr": "4 Sb at 3.24 Å, 4 Ca at 3.92 Å and 4 Cs at 4.25 Å", "Ca": "4 Sb at 3.24 Å, 4 Sr at 3.92 Å and 4 Cs at 4.25 Å", "Sb": "2 Sr at 3.24 Å, 2 Ca at 3.24 Å and 5 Cs (1 at 3.86 and 4 at 4.21 Å) [1 more Cs at 4.91 Å]"}, "lowest_mixture_of_other_formulas": [{"formula": "CsCaSb", "space_group": "P4/nmm", "share_of_atoms": 0.5, "formation_energy_eV_per_atom": -1.031, "structure_is_by_analogy": true}, {"formula": "CsSrSb", "space_group": "P4/nmm", "share_of_atoms": 0.5, "formation_energy_eV_per_atom": -1.003, "structure_is_from": "OQMD"}], "energy_above_that_mixture_meV_per_atom": 10}, "structure": {"cell": {"a": 5.542, "c": 8.771}, "sites": [["Cs", "2g", 0, 0.5, 0.3679], ["Sr", "1a", 0, 0, 0], ["Ca", "1b", 0.5, 0.5, 0], ["Sb", "2g", 0, 0.5, 0.8078]], "relaxed_in": "r²SCAN+rVV10", "before_relaxation": {"source": "a calculated one from the Open Quantum Materials Database", "space_group": "P-4m2", "cell": {"a": 5.599, "c": 8.871}, "sites": [["Cs", "2g", 0, 0.5, 0.365], ["Sr", "1a", 0, 0, 0], ["Ca", "1b", 0.5, 0.5, 0], ["Sb", "2g", 0, 0.5, 0.8094]]}}, "notes_on_the_results": {"notes": ["No moments survive from a start with parallel spins.", "The band gap is indirect, from M to Γ. The least direct gap lies at Γ."], "on_the_method": {"known_error": "On compounds with a large volume per atom in our tests, it missed measured formation enthalpies by 0.06 eV per atom and volumes by 1.7% on average. Its competing phases and elements may have used any of our builds. Put on one zero, their energies agreed within 0.13 meV per atom in nine of ten, but about one magnetic run in fifty ended in another state."}}, "run_times": {"relaxation_and_ground_state": ["The learned potential PET-MAD, first guess at the structure, which DFT may not use (6 atoms): 11 s on 4 vCPUs (Intel Xeon).", "r²SCAN+rVV10 single point, 2 runs (6 atoms, 36 k-points): 15 s (spin-polarised) and 15 s on 4 vCPUs (Intel Xeon).", "r²SCAN+rVV10 relaxation, 2 runs (6 atoms): 16 s (36 k-points, 6 steps) and 16 s (150 k-points, 2 steps) on 4 vCPUs (Intel Xeon).", "r²SCAN+rVV10 single point with band energies, 2 runs (6 atoms, 36 k-points): 16 s (bands at 9 k-points) and 23 s (bands at 44 k-points) on 4 vCPUs (Intel Xeon).", "r²SCAN+rVV10+SOC single point with band energies (6 atoms, 36 k-points, bands at 11 k-points): 18 s on 16 vCPUs (Intel Xeon).", "Together these used 12 vCPU-minutes."]}}